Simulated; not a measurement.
{"formula": "Sc3Co2Ga9", "space_group": "Immm", "property": "magnetic ground state among collinear orders", "method": {"name": "r²SCAN", "program": "dft", "known_error": "On metals of V to Ni other than oxides and halides in our tests, it told rightly whether a magnet has a net moment or is an antiferromagnet in 82 of 96, made strong magnets' net moments 14% too large on average, and gave moments to 13 of 22 that have no magnetic order. Its competing phases and elements may have used any of our builds. Put on one zero, their energies agreed within 0.13 meV per atom in nine of ten, but about one magnetic run in fifty ended in another state."}, "notes": ["The moments are spins alone, and a site's is that within a sphere whose radius is about 0.4 of its atom's shortest bond.", "r²SCAN puts the magnetic metals Cr, Fe and Co too low in energy beside many of their compounds, so one that has been made can seem unstable, most of all where that element is among its competing phases.", "Plain r²SCAN's moments in the antiferromagnetic metals that we tested were about right where the measured ones are large, but 1 to 2 μB too high where those are about 2 μB or less. Plain r²SCAN also gives moments, small or large, to many metals that have no magnetic order."], "caution": "Some of these results are doubtful; see the notes after them.", "values": {"magnetic_order": "antiferromagnetic", "kind_of_order_is_decided_in_this_method": true, "net_moment_μB_per_formula_unit": 0.0, "site_moments_μB": {"Co": [0.96, -0.96]}, "list_of_orders": [{"order": "the ground state's order (spins opposed in none of the Co–Co pairs at 3.10 Å, none at 4.05 Å, all at 6.14 Å and half at 6.39 Å)", "energy_meV_per_magnetic_atom": -22}, {"order": "parallel spins (0.7 μB on Co)", "energy_meV_per_magnetic_atom": 0}, {"order": "spins opposed in none of the Co–Co pairs at 3.10 Å, none at 4.05 Å, none at 6.14 Å and all at 6.39 Å", "energy_meV_per_magnetic_atom": 0.9}, {"order": "spins opposed in none of the Co–Co pairs at 3.10 Å, all at 4.05 Å, none at 6.14 Å and half at 6.39 Å (0.7 μB on Co)", "energy_meV_per_magnetic_atom": 22}, {"order": "spins opposed in all of the Co–Co pairs at 3.10 Å, all at 4.05 Å, none at 6.14 Å and half at 6.39 Å (0.7 μB on Co)", "energy_meV_per_magnetic_atom": 23}]}, "structure": {"cell": {"a": 4.048, "b": 9.271, "c": 11.744}, "sites": [["Sc", "2a", 0, 0, 0], ["Sc", "4i", 0, 0, 0.3027], ["Co", "4h", 0, 0.169, 0.5], ["Ga", "2d", 0.5, 0, 0.5], ["Ga", "8l", 0, 0.2864, 0.1339], ["Ga", "8l", 0, 0.3659, 0.3524]], "relaxed_in": "r²SCAN", "starting_structure": "a calculated one from the Alexandria database"}, "ground_state": {"method": "r²SCAN", "program": "dft", "energy_above_hull_meV_per_atom": 32}, "notes_on_the_results": {"notes": ["By their coarse meshes of k-points, the list's energies can be several meV off.", "Spins are parallel out to 5.12 Å, and opposed in all of the Co–Co pairs at 6.14 Å and in half at 6.39 Å. The spins form (011) layers 2.5 to 4.8 Å apart, two up and two down.", "This is the lowest state found from 11 collinear starts. The list's distances and energies, per Co, are from rougher runs with fewer k-points, on the structure relaxed from parallel spins. With the two compared states relaxed and with the full k-points, this state lies 24 meV per Co below parallel spins. The list leaves out further states, from +26 up."]}}